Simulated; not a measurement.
{"formula": "CuReO4", "space_group": "I4_1cd", "property": "effective masses", "method": {"name": "r²SCAN without spin–orbit coupling or phonons, as the bare bands' conductivity masses, averaged over each edge's carriers at 300 K", "program": "The DFT code and BoltzTraP2 26.3.1"}, "notes": ["A carrier's mass is the harmonic mean over directions.", "The distance to the next band is the least at one k-point, among the states within 0.1 eV of the edge.", "Spin–orbit coupling on its heavy atoms can change the masses markedly.", "Coordinates of k are in the reciprocal axes of the conventional cell.", "The remaining notes are on the crystal's structure and ground state.", "r²SCAN binds monovalent Cu in oxides too weakly against divalent Cu and the metal, by about 0.1 eV for each Cu atom in our test against measurement. So it makes Cu₂O unstable against CuO and Cu, though the real one is stable.", "r²SCAN puts Cu's and Ag's filled d levels too high, so such a compound's gap is typically 0.8 to 1.5 eV too narrow, and can close."], "caution": "Some of these results are doubtful; see the notes after them.", "values": {"electron_mass_mₑ": 6.7, "electron_masses_by_direction_mₑ": {"in the ab plane": 5.7, "along c": 10}, "electron_density_of_states_mass_mₑ": 6.9, "effective_density_of_conduction_states_at_300_K_per_cm3": 4.5e+20, "conduction_bottom_at": "Γ", "distance_to_the_next_conduction_band_eV": 0.0, "hole_mass_mₑ": 14, "hole_masses_by_direction_mₑ": {"in the ab plane": 11, "along c": 26}, "hole_density_of_states_mass_mₑ": 14, "effective_density_of_valence_states_at_300_K_per_cm3": 1.4e+21, "valence_top_at": "near k = (0, 0, 0.4)", "distance_to_the_next_valence_band_eV": 0.0}, "structure": {"cell": {"a": 13.77, "c": 7.533}, "sites": [["Cu", "16b", 0.1118, 0.1557, 0], ["Re", "16b", 0.1034, 0.3576, 0.6977], ["O", "16b", 0.0214, 0.3706, 0.1671], ["O", "16b", 0.0354, 0.1492, 0.5381], ["O", "16b", 0.1268, 0.2622, 0.8425], ["O", "16b", 0.1579, 0.3365, 0.4915]], "relaxed_in": "r²SCAN", "starting_structure": "a calculated one from the Materials Project"}, "ground_state": {"method": "r²SCAN", "program": "dft", "energy_above_hull_meV_per_atom": 1, "magnetic_order": "none"}, "notes_on_the_results": {"notes": ["The valence band comes within 0.02 eV of its top at Γ too.", "With spin–orbit coupling the conduction bottom is at a point near k = (0, 0, 0.17), so the electrons' masses may differ from these."], "on_the_method": {"known_error": "We have no test on bands as narrow as its electrons' and holes', whose masses depend strongly on the functional, and whose real carriers often hop as small polarons."}}, "run_times": {"this_property": ["r²SCAN single point with band energies, 6 runs (48 atoms, 3×3×3 k-mesh): from 15 s (bands at 2 k-points) to 5.5 min (bands at 320 k-points) on 16 vCPUs (AMD EPYC), summing to 13 min.", "BoltzTraP2, band interpolation and Boltzmann transport (48 atoms, 34 bands, 161 irreducible k-points): 9 s on 4 vCPUs (AMD EPYC).", "Together these used 3.5 vCPU-hours."]}}